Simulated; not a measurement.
{"material": "Zn(0001) on Pt₂Si(101) (ThH₂ structure)", "family": "metal films on ceramics with which they would react", "design": {"metal": "Zn(0001)", "substrate": "Pt2Si(101)"}, "interface": "Zn(0001) on Pt₂Si(101) (ThH₂ structure)", "metal_structure": "hcp", "model": "A clean film on a clean face, at 0 K. It is strained to a common cell with at least six of its atoms to a layer, and never to a smaller one or a multiple of that, even where the two lattices match, so it usually meets the face at many different sites. The work of adhesion is the work to part them, or twice the metal's surface energy if that is less. The contact angle follows from it by the Young–Dupré equation.", "method": "r²SCAN+rVV10 with PAW at 450 eV, in the DFT code. The learned potential PET-MAD searched for the face's reconstruction and the film's placing, and DFT relaxed the lowest that it found, with the ceramic's lower half held and the film's outer layers rigid. There is no dipole correction. Each material's crystal and surface energy, and an insulator's band edges, were calculated once beforehand, and aren't among this design's timed runs.", "check_against_measurements": {"summary": "This method failed its check. On 45 pairs that would react, changes in the work of adhesion were 1.3 J/m² from those of liquid drops, mostly read at second hand, where 0.45 was allowed and predicting none gives 0.94. Under half of the large changes had the right sign. The drops' works were divided by 0.78, for temperature. A real drop lies on the products of its reaction, while this film lies on the unreacted crystal. The angle was not scored, and the height and any barrier are unchecked.", "properties": {}}, "work_of_adhesion_J_per_m2": 1.15, "work_to_part_J_per_m2": 2.16, "work_to_part_before_sides_relax_J_per_m2": 2.64, "work_to_part_by_PET_MAD_J_per_m2": 1.87, "given_back_as_sides_relax_J_per_m2": {"film": 0.25, "ceramic": 0.24}, "contact_angle_degrees": 0, "metal_surface_energy_J_per_m2": 0.58, "ceramic_surface_energy_mean_of_both_faces_J_per_m2": 1.71, "first_layer_above_highest_ceramic_atom_angstrom": 2.04, "first_layer_to_nearest_ceramic_atom": {"Zn–Pt": {"least_angstrom": 2.54, "mean_angstrom": 2.62, "film_atoms": 7, "film_atoms_near_the_least": 7, "near_means_within_angstrom": 0.35}, "Zn–Si": {"least_angstrom": 2.84, "mean_angstrom": 3.22, "film_atoms": 7, "film_atoms_near_the_least": 3, "near_means_within_angstrom": 0.35}}, "in_the_top_angstrom_of_a_cell_of_the_bare_face": "1 Pt and 1 Si", "area_angstrom2": 42.0, "film_principal_strains": [0.028, -0.0159], "angle_as_laid_between_film_shortest_in_plane_bond_and_face_shortest_repeat_degrees": 11.4, "k_mesh": [4, 4, 1], "crystals": ["Pt₂Si is indexed in I4/mmm, with a = 3.935 Å, c = 5.933 Å, as DFT relaxed it. It started from the Crystallography Open Database's entry 1539010, which PET-MAD relaxed first."], "structure_relaxed_by_PET_MAD": {"cell_angstrom": [[-5.97, -3.444, 0.0], [0.26, -6.887, 0.0], [0.0, 0.0, 28.275]], "elements": ["Pt", "Pt", "Pt", "Si", "Si", "Si", "Pt", "Pt", "Pt", "Pt", "Pt", "Pt", "Si", "Si", "Si", "Pt", "Pt", "Pt", "Pt", "Pt", "Pt", "Si", "Si", "Si", "Pt", "Pt", "Pt", "Zn", "Zn", "Zn", "Zn", "Zn", "Zn", "Zn", "Zn", "Zn", "Zn", "Zn", "Zn", "Zn", "Zn", "Zn", "Zn", "Zn", "Zn", "Zn", "Zn", "Zn", "Zn", "Zn", "Zn", "Zn", "Zn", "Zn", "Zn"], "positions_angstrom": [[-4.472, -4.274, 5.5], [-2.308, -7.718, 5.5], [-0.405, -4.274, 5.5], [-0.505, -1.97, 6.004], [-4.311, -8.858, 6.004], [-2.408, -5.414, 6.004], [-4.374, -6.575, 6.941], [-2.471, -3.131, 6.941], [-0.307, -6.575, 6.941], [-0.437, -2.007, 8.523], [-4.243, -8.895, 8.523], [-2.34, -5.451, 8.523], [-4.328, -6.599, 9.353], [-2.424, -3.156, 9.353], [-0.26, -6.599, 9.353], [-4.434, -4.304, 10.186], [-2.276, -7.732, 10.182], [-0.358, -4.291, 10.187], [-4.345, -6.594, 11.863], [-2.433, -3.149, 11.79], [-0.271, -6.594, 11.809], [-4.44, -4.309, 12.658], [-2.29, -7.728, 12.653], [-0.361, -4.28, 12.664], [-0.513, -1.976, 13.517], [-4.255, -8.914, 13.492], [-2.347, -5.416, 13.488], [-4.658, -8.116, 15.917], [-6.286, -10.007, 14.962], [-5.331, -12.404, 15.946], [-8.131, -11.931, 15.301], [-6.835, -14.327, 15.301], [-9.532, -14.149, 15.255], [-8.844, -9.528, 15.939], [-5.612, -14.001, 18.009], [-7.485, -9.058, 18.156], [-6.569, -11.535, 18.135], [-9.119, -11.095, 18.02], [-8.194, -13.507, 17.488], [-4.864, -9.599, 18.107], [-9.852, -15.426, 18.06], [-4.614, -8.099, 20.404], [-6.283, -10.066, 20.404], [-5.318, -12.526, 20.404], [-7.951, -12.034, 20.404], [-6.987, -14.494, 20.404], [-9.62, -14.002, 20.404], [-8.916, -9.574, 20.404], [-5.553, -14.002, 22.775], [-7.482, -9.083, 22.775], [-6.517, -11.542, 22.775], [-9.15, -11.05, 22.775], [-8.186, -13.51, 22.775], [-4.849, -9.574, 22.775], [-9.854, -15.478, 22.775]]}, "structure_relaxed_by_DFT": {"cell_angstrom": [[-5.97, -3.444, 0.0], [0.26, -6.887, 0.0], [0.0, 0.0, 28.275]], "elements": ["Pt", "Pt", "Pt", "Si", "Si", "Si", "Pt", "Pt", "Pt", "Pt", "Pt", "Pt", "Si", "Si", "Si", "Pt", "Pt", "Pt", "Pt", "Pt", "Pt", "Si", "Si", "Si", "Pt", "Pt", "Pt", "Zn", "Zn", "Zn", "Zn", "Zn", "Zn", "Zn", "Zn", "Zn", "Zn", "Zn", "Zn", "Zn", "Zn", "Zn", "Zn", "Zn", "Zn", "Zn", "Zn", "Zn", "Zn", "Zn", "Zn", "Zn", "Zn", "Zn", "Zn"], "positions_angstrom": [[-4.472, -4.274, 5.5], [-2.308, -7.718, 5.5], [-0.405, -4.274, 5.5], [-0.505, -1.97, 6.004], [-4.311, -8.858, 6.004], [-2.408, -5.414, 6.004], [-4.374, -6.575, 6.941], [-2.471, -3.131, 6.941], [-0.307, -6.575, 6.941], [-0.437, -2.007, 8.523], [-4.243, -8.895, 8.523], [-2.34, -5.451, 8.523], [-4.328, -6.599, 9.353], [-2.424, -3.156, 9.353], [-0.26, -6.599, 9.353], [-4.433, -4.312, 10.165], [-2.267, -7.734, 10.16], [-0.35, -4.295, 10.169], [-4.315, -6.613, 11.828], [-2.424, -3.166, 11.757], [-0.247, -6.608, 11.783], [-4.428, -4.344, 12.641], [-2.269, -7.732, 12.624], [-0.32, -4.296, 12.644], [-0.529, -1.996, 13.452], [-4.203, -8.957, 13.436], [-2.305, -5.415, 13.428], [-4.662, -8.081, 15.778], [-6.253, -10.036, 14.931], [-5.266, -12.428, 15.793], [-8.058, -11.991, 15.396], [-6.89, -14.357, 15.378], [-9.504, -14.098, 15.35], [-8.88, -9.588, 15.791], [-5.581, -14.002, 17.857], [-7.439, -9.073, 17.937], [-6.55, -11.511, 17.916], [-9.125, -11.07, 17.884], [-8.173, -13.513, 17.678], [-4.849, -9.606, 17.902], [-9.846, -15.438, 17.908], [-4.608, -8.082, 20.17], [-6.277, -10.049, 20.17], [-5.312, -12.509, 20.17], [-7.945, -12.017, 20.17], [-6.981, -14.477, 20.17], [-9.614, -13.985, 20.17], [-8.91, -9.557, 20.17], [-5.547, -13.985, 22.54], [-7.476, -9.065, 22.54], [-6.511, -11.525, 22.54], [-9.144, -11.033, 22.54], [-8.18, -13.493, 22.54], [-4.843, -9.557, 22.54], [-9.849, -15.461, 22.54]]}, "work_of_adhesion_is_capped": "The calculated work to part is larger than the metal's own work of cohesion, so the work of adhesion is the latter. The work to part is the interface's, and a margin of under about 0.1 J/m² doesn't settle which would break first.", "notes_on_the_results": {"warnings": ["The ceramic's top, from which the height is taken, is at its highest Pt, and 0.25 Å above the bare face's. Of the atoms in its outer 1 Å, 3 of 3 Pt have risen by 0.23 to 0.25 Å. The rest have kept their heights within 0.1 Å.", "By PET-MAD's energies of known phases, these two would react, by 0.14 eV an atom. This is their contact before any new phase has grown."]}, "run_times": ["search of a film's placings with PET-MAD (55 atoms): 50 s on 16 vCPUs (AMD EPYC).", "r²SCAN+rVV10 relaxation of a slab, 5 runs (27 to 55 atoms): 50 to 174 s each on 16 vCPUs (Intel Xeon)."]}